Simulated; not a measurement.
{"what": "The passage of one H₂ molecule from the gas through monolayer h-BN with a ten-atom hole (two fused rings) whose 8 rim atoms each carry one H.", "series": ["Gases through monolayer h-BN with a ten-atom hole (two fused rings) whose 8 rim atoms each carry one H (the gas changes)", "H₂ through openings in monolayer h-BN (the opening changes)", "H₂ through sheets with a ten-atom hole (two fused rings) whose 8 rim atoms each carry one H (the sheet changes)"], "method": "Plane-wave PAW DFT in VASP 6.6.1, with Gaussian smearing of 0.01 eV, and a correction of the energy for the cell's dipole. Structures, and every value that names no other method, are from r²SCAN+rVV10 on Γ alone, at its own lattice constant. Structures, paths and vibrations are on quicker settings (450 eV, coarser grids and softer datasets), and the values under energies are single points at 500 eV. At each minimum and top the next lower total moment was tried too. So was the next higher, if the free guest and the empty sheet have that much, if moments were opposed, or if the gap for turning a spin was under 1.2 eV. Where a low-lying state had two or more unpaired electrons on separate atoms, one start with those opposed was tried as well. The values of HSE06+D3(BJ), rev-vdW-DF2, RPBE+D3(0) are single points at those structures, from r²SCAN+rVV10's lowest spin state and any of another total within 0.4 eV, and not their own minima or saddles. D3 is added by the library dftd3, with no three-body term. The periodic cell is neutral, with one guest, and the sheet free-standing, with no substrate or field. Spin is collinear, with no spin–orbit coupling. Energies are static, with no zero-point or thermal terms, except where they say so.", "search": "The learned potential PET-MAD-S 1.6 proposed the structures. It relaxed the gas from 36 random places and turns within the sheet, each at a fixed height and within 3.3 Å of the defect's middle, and from ten above it. From 2 of the lowest of those in which the gas and the sheet stayed whole, it pulled the gas out to both sides, which gave 2 whole ways through. r²SCAN+rVV10 followed the lowest from end to end, by our own optimiser: each image was relaxed across the path, with a spring to its proposed place, and the saddles of any highest humps were then converged with no spring. A saddle's order was tested only in the gas's own vibrations. Minima were relaxed in r²SCAN+rVV10 with every atom free and the cell fixed. No way was tried on which the gas comes out in pieces or changes atoms with the sheet, and reactions weren't searched for, so a lower route or minimum may exist.", "lab_check": "This kind missed four of its five marks against measurements, in r²SCAN+rVV10, one of them only for want of two rates. The barriers out of bilayer silica's cage for Ar, Kr and Xe are 1% under, 11% over and 22% over those that we infer from release temperatures on Ru (Zhong et al., Adv. Funct. Mater. 29, 1806583), so their rise from Ar to Xe is 57% too steep. Ten wells on graphene are 19% deeper in all than values scaled from graphite's, and neon's twice as deep. Three wells' heights are within 4%. Of twelve measured limits on rates through perfect sheets, ten are met, and for two we have no rate. We found no measured barrier for a known vacancy, boundary or hole, so those are unchecked.", "known_errors": "The search can miss a lower path or minimum. Eight random cases were searched again, harder and from another seed: seven gave the same within 2 meV, and one a top 16% higher. In cells 1.8 times as large, three cases on graphene and h-BN had tops and wells within 7%. The other functionals are at the main one's lattice constant, so part of their spread is strain. In graphene and h-BN, RPBE gains about 0.8 eV for each Å by which the sheet's bonds lengthen in all, which can be most of a low barrier, and rev-vdW-DF2 a third of that. On the chalcogenides that turns the relaxations' noise into up to 0.01 eV, or all of helium's well. ", "definitions": "Energies count from the free, relaxed gas and the empty sheet, unless they say otherwise. The path runs from above the sheet to below it. A height is that of the gas's centre of mass over the sheet's middle plane, as that lies about the opening. A well is a minimum in which the gas is whole, and none of its atoms lies within 1.2 times their covalent radii's sum of one of the sheet's. A minimum that fails that test counts as bonded, but for a noble gas's. The energy that is simply called the well's is that of the lowest before the path's first hump, or where the faces are alike or, as here, a flat sheet buckles by under 0.3 Å, of any deeper one after its last, whose mirror image would come first. One within the opening is any between the first and last humps, and can lie outside the sheet. The contacts are the shortest, and the tightest for the atoms' covalent radii, and needn't be whole shells. An element's widening is the mean move, away from the gas and within the sheet's plane, of its atom that is nearest to the gas and any up to 0.3 Å further. A tilt is the angle of the molecule's axis from the upward normal.", "empty_sheet": {"cell": "B43N43H8", "lattice_constant_A": 2.498, "faces_are_alike": false, "widest_straight_channel_radius_to_the_nuclei_A": 2.17, "buckling_A": 0.24, "cell_moment_muB": 0, "gap_between_the_cells_levels_at_Γ_eV": {"r²SCAN+rVV10": 4.91, "HSE06+D3(BJ)": 5.62}, "about": "This is the lowest form that was found from starts near the plain cut. One whose atoms have hopped to other sites could be lower.", "largest_move_as_the_opening_relaxed_A": 0.45}, "free_gas": {"bonds_A": ["H–H 0.742"], "moment_muB": 0}, "energies": {"top_over_the_free_gas_eV": {"r²SCAN+rVV10": 0.056, "HSE06+D3(BJ)": 0.063, "rev-vdW-DF2": 0.031, "RPBE+D3(0)": -0.062}, "well_over_the_free_gas_eV": {"r²SCAN+rVV10": -0.057, "HSE06+D3(BJ)": -0.063, "rev-vdW-DF2": -0.069, "RPBE+D3(0)": -0.104}, "top_over_the_well_eV": {"r²SCAN+rVV10": 0.112, "HSE06+D3(BJ)": 0.127, "rev-vdW-DF2": 0.099, "RPBE+D3(0)": 0.042}}, "agreement": {"top_over_the_free_gas": "The 4 functionals span 0.12 eV (223% of r²SCAN+rVV10's value), and differ in sign.", "well_over_the_free_gas": "The 4 functionals span 0.047 eV (82% of r²SCAN+rVV10's value), and agree on the sign.", "note": "At the top the sheet's bonds are 0.15 Å longer in all than when it is empty. By a fit across our cases, that alone lowers RPBE+D3(0)'s value by about 0.1 eV, as the sheet isn't at its own lattice constant, so the spread here isn't that of the fully relaxed methods."}, "the_gas's_vibrations_per_cm": {"about": "Harmonic, with the sheet held still, and negative where imaginary. Those under about 100 are within the noise.", "free": [4417], "at_the_top": [225, 228, 265, 402, 4409], "along_the_path": -211}, "what_zero_point_energy_would_add_to_the_top_eV": 0.069, "rates": {"about": "Passages a second through one opening, from the gas at 1 bar, by harmonic transition-state theory with no tunnelling: the prefactor times exp(−top/kT). The prefactor has the ideal gas's free energy, and its vibrations and zero-point energy, free and at the top, with the sheet held still and soft or imaginary modes taken as at least 50 cm⁻¹. It counts one saddle, however many alike there are, and assumes that the opening is empty, so it's rough, by a factor of ten or more. A method whose rate would exceed that at which the gas arrives at the channel is left out.", "at_25_C": {"the_gas's_entropy_J_per_mol_K": 130, "log10_of_arrivals_per_s": 9.2, "log10_of_the_prefactor_per_s": 6.9, "log10_of_the_rate_per_s": {"r²SCAN+rVV10": 6.0, "HSE06+D3(BJ)": 5.8, "rev-vdW-DF2": 6.4, "RPBE+D3(0)": 8.0}, "spread_in_decades": 2.1}, "at_400_C": {"the_gas's_entropy_J_per_mol_K": 154, "log10_of_arrivals_per_s": 9.0, "log10_of_the_prefactor_per_s": 7.5, "log10_of_the_rate_per_s": {"r²SCAN+rVV10": 7.1, "HSE06+D3(BJ)": 7.1, "rev-vdW-DF2": 7.3, "RPBE+D3(0)": 8.0}, "spread_in_decades": 0.9}}, "well_before_the_top": {"height_A": 1.75, "from_the_axis_A": 0.2, "tilt_degrees": 55, "own_bonds_A": ["H–H 0.744"], "closest_contacts_A": ["H to H 2.53", "H to H 2.54", "H to H 2.69", "H to H 2.69", "H to H 2.70", "H to H 2.71"], "bader_charge_e": 0.0, "largest_move_of_a_sheet_atom_A": 0.43, "cell_moment_muB": 0, "gap_between_the_cells_levels_at_Γ_eV": {"r²SCAN+rVV10": 4.89, "HSE06+D3(BJ)": 5.6}}, "top_of_the_path": {"height_A": 0.02, "from_the_axis_A": 0.29, "tilt_degrees": 29, "own_bonds_A": ["H–H 0.743"], "closest_contacts_A": ["H to H 2.15", "H to H 2.18", "H to H 2.23", "H to H 2.27", "H to H 2.41", "H to H 2.44"], "bader_charge_e": 0.0, "widening_A": {"H": 0.04}, "largest_move_of_a_sheet_atom_A": 0.64, "cell_moment_muB": 0, "gap_between_the_cells_levels_at_Γ_eV": {"r²SCAN+rVV10": 4.91, "HSE06+D3(BJ)": 5.61}, "energy_of_deforming_the_sheet_alone_eV": 0.03}, "path": {"about": "In r²SCAN+rVV10 on the quicker settings, with the smearing's entropy. Here energies count from the first image, in which the gas is already near the sheet, at about -0.02 eV from the free gas. The images include the saddles that were climbed. The others are only roughly relaxed, on springs, and can lie a few per cent over those. Of two humps that mirror each other only one was climbed.", "images_height_A": [3.36, 2.83, 2.3, 1.79, 1.32, 0.82, 0.32, 0.02, -0.33, -0.82, -1.31, -1.8, -2.33, -2.86, -3.39], "images_eV": [0.0, -0.01, -0.03, -0.04, -0.03, 0.01, 0.05, 0.06, 0.05, 0.0, -0.03, -0.04, -0.03, -0.01, 0.01], "images_tilt_degrees": [72, 72, 72, 75, 74, 65, 46, 29, 7, 23, 38, 45, 46, 40, 40], "saddles": [{"height_A": 0.02, "eV": 0.06}]}, "structures": {"about": "Cartesian positions in Å, from r²SCAN+rVV10, of the guest and then of 30 of the sheet's atoms about its way.", "cell": [[14.99, 8.654, 0.0], [-14.99, 8.654, 0.0], [0.0, 0.0, 14.0]], "empty": ["B 3.13 -1.81 -0.07", "N 4.38 -2.53 -0.04", "N 3.16 -0.39 -0.11", "B 4.37 0.36 -0.10", "N -3.14 1.81 0.05", "B -1.90 2.53 0.03", "N -1.88 3.96 0.00", "B -0.63 4.69 -0.02", "N 0.62 4.03 -0.05", "B 3.15 2.55 -0.13", "N 4.37 1.81 -0.11", "N 3.13 3.97 -0.09", "B -3.13 -3.97 0.08", "N -1.87 -4.70 0.07", "B -0.63 -4.00 0.05", "N 0.62 -4.69 0.02", "B 1.87 -3.96 -0.01", "N 1.91 -2.54 -0.06", "B -4.38 -1.80 0.08", "N -3.18 -2.55 0.11", "N -4.37 -0.35 0.08", "B -3.14 0.38 0.07", "H -0.63 -2.80 0.07", "H -2.31 -2.05 0.13", "H -2.08 -0.18 0.08", "H -0.88 1.89 0.03", "H 0.62 3.02 -0.07", "H 2.11 1.95 -0.18", "H 2.29 0.12 -0.13", "H 1.04 -2.04 -0.07"], "well_before_the_top": ["H -0.09 0.05 1.56", "H 0.43 -0.27 1.99", "B 3.14 -1.81 0.23", "N 4.38 -2.53 0.16", "N 3.17 -0.39 0.27", "B 4.37 0.36 0.18", "N -3.14 1.81 -0.19", "B -1.90 2.53 -0.20", "N -1.88 3.96 -0.16", "B -0.63 4.69 -0.12", "N 0.62 4.03 -0.10", "B 3.15 2.54 0.10", "N 4.37 1.81 0.13", "N 3.13 3.97 0.02", "B -3.13 -3.97 -0.03", "N -1.87 -4.69 0.02", "B -0.63 -4.00 0.10", "N 0.62 -4.69 0.12", "B 1.87 -3.96 0.17", "N 1.92 -2.55 0.26", "B -4.38 -1.80 -0.11", "N -3.17 -2.55 -0.09", "N -4.37 -0.35 -0.15", "B -3.14 0.38 -0.20", "H -0.63 -2.80 0.13", "H -2.30 -2.05 -0.10", "H -2.08 -0.18 -0.25", "H -0.89 1.89 -0.25", "H 0.62 3.02 -0.11", "H 2.11 1.95 0.14", "H 2.29 0.12 0.30", "H 1.05 -2.04 0.30"], "top_of_the_path": ["H 0.08 -0.08 -0.31", "H 0.42 -0.20 0.34", "B 3.15 -1.82 -0.48", "N 4.39 -2.54 -0.32", "N 3.19 -0.39 -0.53", "B 4.38 0.36 -0.35", "N -3.15 1.82 0.45", "B -1.92 2.54 0.50", "N -1.89 3.97 0.34", "B -0.63 4.69 0.24", "N 0.62 4.02 0.20", "B 3.15 2.54 -0.19", "N 4.37 1.81 -0.25", "N 3.13 3.96 -0.05", "B -3.13 -3.96 0.08", "N -1.87 -4.69 -0.03", "B -0.63 -4.00 -0.17", "N 0.62 -4.69 -0.25", "B 1.88 -3.97 -0.35", "N 1.93 -2.56 -0.53", "B -4.38 -1.80 0.24", "N -3.17 -2.55 0.21", "N -4.38 -0.35 0.33", "B -3.16 0.39 0.49", "H -0.63 -2.80 -0.22", "H -2.30 -2.05 0.25", "H -2.12 -0.17 0.66", "H -0.91 1.92 0.66", "H 0.62 3.02 0.24", "H 2.11 1.95 -0.24", "H 2.32 0.11 -0.62", "H 1.06 -2.06 -0.61"]}, "run_times": ["r²SCAN+rVV10 relaxations of the perfect sheet's unit in VASP, at eight lattice constants (2 atoms): 412 s on 8 vCPUs (AMD EPYC).", "starting structures, relaxed by the learned potential PET-MAD-S 1.6, 2 runs (94 atoms): 77 to 302 s each on 4 vCPUs (AMD EPYC, Intel Xeon).", "r²SCAN+rVV10 relaxation in VASP, with any trials of other spin states, 9 runs (94 to 96 atoms): 538 to 3,980 s each on 16 vCPUs (AMD EPYC, Intel Xeon).", "r²SCAN+rVV10 relaxation in VASP, with any trials of other spin states (2 atoms): 126 s on 8 vCPUs (AMD EPYC).", "a search for resting places and paths, by the learned potential PET-MAD-S 1.6 (96 atoms): 423 s on 8 vCPUs (Intel Xeon).", "r²SCAN+rVV10 relaxation of one image across its path, in VASP, 15 runs (96 atoms): 219 to 576 s each on 16 vCPUs (AMD EPYC, Intel Xeon).", "r²SCAN+rVV10 search for a saddle in VASP, with the guest's vibrations and any trials of other spin states there (96 atoms): 2,308 s on 16 vCPUs (Intel Xeon).", "single points in VASP, with any trials of other spin states, by r²SCAN+rVV10, rev-vdW-DF2, RPBE+D3(0), 3 runs (94 to 96 atoms): 703 to 954 s each on 16 vCPUs (AMD EPYC).", "single points in VASP, with any trials of other spin states, by r²SCAN+rVV10, HSE06+D3(BJ), 3 runs (94 to 96 atoms): 549 to 732 s each on 32 vCPUs (AMD EPYC, Intel Xeon).", "single points in VASP, with any trials of other spin states, by r²SCAN+rVV10 (94 atoms): 242 s on 16 vCPUs (AMD EPYC).", "the guest's vibrations by finite differences, in r²SCAN+rVV10, in VASP (2 atoms): 444 s on 8 vCPUs (Intel Xeon).", "single points in VASP, with any trials of other spin states, by r²SCAN+rVV10, rev-vdW-DF2, RPBE+D3(0) (2 atoms): 253 s on 8 vCPUs (Intel Xeon).", "single points in VASP, with any trials of other spin states, by r²SCAN+rVV10, HSE06+D3(BJ) (2 atoms): 121 s on 8 vCPUs (AMD EPYC).", "single points in VASP, with any trials of other spin states, by r²SCAN+rVV10 (2 atoms): 59 s on 8 vCPUs (Intel Xeon)."]}